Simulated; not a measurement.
{"formula": "CrPdP", "space_group": "P-62m", "property": "plasma frequency and Fermi velocity", "method": {"name": "r²SCAN", "program": "The DFT code and BoltzTraP2 26.3.1", "known_error": "In our tests on 28 metals, its plasma frequencies missed the measured ones by 13% in the median and were mostly too high, most of all in the magnets Fe and FeSn, at 1.7 and 2.6 times the measured."}, "notes": ["BoltzTraP2 interpolated the bands from 140 irreducible k-points. The sums over the Fermi surface are at 300 K, without spin–orbit coupling. The plasma frequency is Drude's, unscreened. All electrons are taken to have one mean free path λ, which isn't calculated. Correlations that make electrons heavier are left out.", "These are the figures of the magnetic order that is given, and can change much with that order.", "The remaining notes are on the crystal's structure and ground state.", "r²SCAN can give a metal moments that are too large, or that the real one lacks, and can choose the wrong order.", "r²SCAN's large moments on Cr made several metals' volumes over 5% too large in our tests."], "structure": {"cell": {"a": 6.41, "c": 3.589}, "sites": [["Cr", "3f", 0.3949, 0, 0], ["Pd", "3g", 0.7326, 0, 0.5], ["P", "1a", 0, 0, 0], ["P", "2d", "1/3", "2/3", 0.5]], "relaxed_in": "r²SCAN", "starting_structure": "a calculated one from the Materials Project"}, "values": {"plasma_frequency_eV": 2.4, "rms_fermi_velocity_1e5_m_per_s": 4.08, "resistivity_times_mean_free_path_1e-16_ohm_m2": 40.8, "lowest_plasma_frequency_eV": 2.15, "highest_plasma_frequency_eV": 2.84, "resistivity_times_mean_free_path_along_best_axis_1e-16_ohm_m2": 30.1, "resistivity_times_mean_free_path_along_worst_axis_1e-16_ohm_m2": 49.6, "spin_polarisation_of_current_percent": 13}, "ground_state": {"method": "r²SCAN", "program": "dft", "energy_above_hull_meV_per_atom": 0, "magnetic_order": "ferromagnetic"}, "notes_on_the_results": {"notes": ["The plasma frequency is 2.15 eV in the ab plane and 2.84 along c, with a root mean square of 2.40.", "The resistivity times λ is 49.6 × 10⁻¹⁶ Ω m² in the ab plane and 30.1 along c, with a harmonic mean of 40.8.", "The mean plasma frequency is 1.81 eV for the majority spin and 1.58 eV for the minority spin, which add in squares. In these sums the two spins have 0.09 and 0.10 states per eV and atom, with root-mean-square velocities of 4.47 and 3.70 × 10⁵ m/s. With one relaxation time, the current's spin polarisation is 13%, in favour of the majority spin."]}, "run_times": {"this_property": ["r²SCAN single point with band energies, 3 runs (9 atoms, 896 k-points, spin-polarised): from 20 s (bands at 70 k-points) to 37 s (bands at 320 k-points) on 16 vCPUs, summing to 82 s.", "BoltzTraP2, band interpolation and Boltzmann transport, 2 runs (9 atoms): 4 s (7 bands, 70 irreducible k-points) and 6 s (8 bands, 140 irreducible k-points) on 4 vCPUs (AMD EPYC).", "Together these used 23 vCPU-minutes."]}}